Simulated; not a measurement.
{"formula": "AgHfF6", "space_group": "Fm-3m", "property": "electronic permittivity and Born charges", "method": {"name": "HSE06 perturbation theory, with the ions held, on the structure from r²SCAN, in its magnetic order and averaged over that order's domains", "program": "dft", "known_error": "In our tests of HSE06 on 15 magnetic insulators, beside four in which it gave no value or didn't finish, the electronic permittivity was typically 6% from the measured one, and no crystal's mean error was much over 10%, except in two compounds of Eu, whose values were 20 and 51% too high, but no tested crystal had a moment on a 4d or 5d metal."}, "notes": ["The indices and the reflectance, at normal incidence, hold well below the gap and above the vibrations, and the polarisability is by Clausius and Mossotti's relation.", "Tensors have x along a and y in the plane of a and b, and a Born tensor is that of the atom at its site's listed position, with a row for each direction of the field.", "The values leave out spin–orbit coupling.", "The remaining notes are on the crystal's structure and ground state.", "r²SCAN can choose the wrong magnetic order, or give one to a crystal that really has none."], "caution": "Some of these results are doubtful; see the notes after them.", "structure": {"cell": {"a": 8.409}, "sites": [["Ag", "4a", 0, 0, 0], ["Hf", "4b", 0.5, 0.5, 0.5], ["F", "24e", 0.2621, 0, 0]], "relaxed_in": "r²SCAN", "starting_structure": "a calculated one from the Open Quantum Materials Database"}, "values": {"electronic_permittivity": 2.16, "refractive_index": 1.47, "principal_refractive_indices": [1.468, 1.468, 1.468], "birefringence": 0.0, "reflectance_below_the_gap": 0.036, "electronic_polarisability_Å3_per_formula_unit": 9.87, "electronic_permittivity_tensor": [[2.16, 0, 0], [0, 2.16, 0], [0, 0, 2.16]], "born_charges_e": [{"site": "Ag", "mean": 2.6}, {"site": "Hf", "mean": 4.99}, {"site": "F", "mean": -1.27, "tensor": [[-2.6, 0, 0], [0, -0.6, 0], [0, 0, -0.6]]}]}, "ground_state": {"method": "r²SCAN", "program": "dft", "energy_above_hull_meV_per_atom": 82, "magnetic_order": "ferromagnetic", "kind_of_order_is_decided_in_this_method": false}, "notes_on_the_results": {"notes": ["Where the gap without exact exchange is narrow or closed, as it is here, HSE06's electronic permittivity can be far off.", "The structure's stability wasn't tested in HSE06. In r²SCAN a vibration at Γ is imaginary, at 37i cm⁻¹.", "The remaining notes are on the crystal's structure and ground state.", "Another structure of this formula, one built by analogy with a form of AgTiF₆, in space group P-1, lies 14 meV per atom below the crystal.", "The magnetic order is undecided, since the lowest states are too close to rank with confidence.", "A distortion to a lower symmetry strains the crystal by up to 2.8% and shifts atoms by up to 0.08 Å, which is averaged out in the structure that is given.", "Without a U, the gap in r²SCAN of a compound with moments on an open d shell can be several times too narrow."]}, "run_times": {"this_property": ["HSE06 single point (8 atoms, 75 k-points, spin-polarised): 37 s on 16 vCPUs (Intel Xeon).", "HSE06 DFPT permittivity and Born charges with their ground state (8 atoms, 75 k-points, further k-points of its own for the field's response, spin-polarised): 6.5 min on 32 vCPUs (Intel Xeon).", "Together these used 3.6 vCPU-hours."]}}